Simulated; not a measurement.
{"formula": "NaAlGe", "space_group": "P4/nmm", "property": "relaxed structure and ground state", "method": {"name": "RPBE", "program": "dft", "in_general": "The crystal is relaxed with density functional theory in a plane-wave PAW code, using RPBE, a GGA functional, with spin. DFT starts from a learned potential's guess (PET-MAD or PET-OMat) where that lies near the starting structure, and from the starting structure too where the guess goes far. A few collinear magnetic orders are tried wherever a moment survives, and the relaxation keeps the starting symmetry unless such an order lowers it. All this is at 0 K, for perfectly ordered crystals, without zero-point energy, spin–orbit coupling, a Hubbard U or long-range dispersion forces."}, "structure": {"origin_choice": 2, "cell": {"a": 4.227, "c": 7.548}, "sites": [["Na", "2c", 0.25, 0.25, 0.3595], ["Al", "2a", 0.75, 0.25, 0], ["Ge", "2c", 0.25, 0.25, 0.7872]], "relaxed_in": "RPBE", "starting_structure": "a measured one from the Crystallography Open Database", "before_relaxation": {"space_group": "P4/nmm", "origin_choice": 2, "cell": {"a": 4.164, "c": 7.427}, "sites": [["Na", "2c", 0.25, 0.25, 0.382], ["Al", "2a", 0.75, 0.25, 0], ["Ge", "2c", 0.25, 0.25, 0.783]]}}, "values": {"volume_Å3_per_atom": 22.48, "density_g_per_cm3": 3.02, "formation_energy_eV_per_atom": -0.188, "band_gap_eV": 0.0, "magnetic_order": "none"}, "measured": ["Measured at an unlisted temperature: a = 4.164 Å and c = 7.427 Å (Zeitschrift für Naturforschung B 34, 352, 1979; COD 7221266). The relaxed volume is 4.7% larger. In the measured cell, the relaxed fractional coordinates put every atom within 0.17 Å of its measured place. One Na atom's 4 nearest Na in the measured crystal lie at a mean of 3.43 Å, and in the relaxed one the same atoms lie at a mean of 3.67 Å. One Na atom's 4 nearest Al in the measured crystal lie at a mean of 3.52 Å, and in the relaxed one the same atoms lie at a mean of 3.44 Å. Either the calculation or the measurement may be at fault, since published coordinates are often much less sure than the cell."], "notes_on_the_results": {"notes": ["Relaxed NaAlGe: space group P4/nmm, 6 atoms in the primitive cell, 22.48 Å³ per atom, 3.02 g/cm³", "Neighbours: Na has 5 Ge (4 at 3.19 and 1 at 3.23 Å), 4 Al at 3.44 Å and 4 Na at 3.66 Å. Al has 4 Ge at 2.65 Å, 4 Al at 2.99 Å and 4 Na at 3.44 Å. Ge has 4 Al at 2.65 Å and 5 Na (4 at 3.19 and 1 at 3.23 Å).", "DFT ends in this structure both from the starting structure and from a learned potential's guess.", "Formation energy: −0.188 eV per atom, from bcc Na (space group Im-3m), fcc Al (space group Fm-3m) and Ge (space group Fd-3m).", "Magnetism: no moments survive from a start with parallel spins.", "Band gap (RPBE): none, as the valence and conduction bands overlap, by at least 0.29 eV. The density of states at the Fermi level, averaged over about 0.1 eV, is 0.18 per eV per atom."]}, "run_times": {"this_calculation": ["RPBE single point, 5 runs (6 atoms): from 5 s (216 k-points, light settings) to 7 s (648 k-points) on 4 vCPUs (AMD EPYC), summing to 32 s.", "RPBE relaxation, 2 runs (6 atoms, 6 steps): 11 s (128 k-points) and 13 s (294 k-points) on 4 vCPUs (AMD EPYC).", "RPBE single point with band energies, 3 runs (6 atoms, 384 k-points): from 5 s (bands at 7 k-points) to 10 s (bands at 165 k-points) on 4 vCPUs (AMD EPYC), summing to 21 s.", "RPBE single point with band energies (6 atoms, 384 k-points, bands at 514 k-points): 9 s on 16 vCPUs (AMD EPYC).", "Together these used 7.5 vCPU-minutes."]}}